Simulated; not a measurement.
{"formula": "Y5GaSi2", "space_group": "I4/mcm", "property": "magnetic moments under pressure", "method": {"name": "r²SCAN, from cells of slightly less and more volume with the shape and atoms relaxed, at 0 K", "program": "dft", "known_error": "In our tests of r²SCAN on three strongly magnetic metals, the net moment's fall with pressure was within 12% of the measured one in two of them, but three times too small in YFe₂, and in 29 crystals whose d ln m/d ln V was 1 or more, another meta-GGA found no magnetic order in half, and typically differed by a factor of two in the rest."}, "caution": "The crystal's structure or ground state is in some doubt; see the notes after the results.", "structure": {"cell": {"a": 7.606, "c": 13.775}, "sites": [["Y", "4c", 0, 0, 0], ["Y", "16l", 0.1701, 0.6701, 0.1425], ["Ga", "4a", 0, 0, 0.25], ["Si", "8h", 0.374, 0.874, 0]], "relaxed_in": "r²SCAN", "starting_structure": "a calculated one from the Alexandria database"}, "values": {"log_moment_slope_with_log_volume": 1.16, "hydrostatic_bulk_modulus_GPa": 63.2}, "ground_state": {"method": "r²SCAN", "program": "dft", "energy_above_hull_meV_per_atom": 23, "magnetic_order": "ferromagnetic", "kind_of_order_is_decided_in_this_method": false}, "notes_on_the_results": {"notes": ["With 2% less and more volume (steps of 0.02 in ln V), and the shape and atoms relaxed, in the same magnetic order, the pressure changes by +1.33 and −1.20 GPa, which is a bulk modulus of 63.2 GPa. Each 1% of volume changes a by 0.33% and c by 0.33%.", "The integral of the spin density's size, which is 0.08 μB per atom, changes by −1.88% when squeezed and by +2.77% when stretched, so d ln m/d ln V is 1.16. The net moment changes by −0.038 and +0.042 μB per formula unit.", "The remaining notes are on the crystal's structure and ground state.", "The magnetic order is undecided, since the lowest states are too close to rank with confidence. DFT often gives a metal weak moments that the real one lacks, so this one's may not be real."]}, "run_times": {"this_property": ["r²SCAN relaxation in a fixed cell, 7 runs (16 atoms, 245 k-points, spin-polarised): from 25 s (1 step) to 75 s (4 steps) on 16 vCPUs (AMD EPYC), summing to 6.0 min."]}}